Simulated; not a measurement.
{"formula": "C13H13F3O2", "space_group": "P-1", "property": "relaxed structure and formation energy", "method": {"name": "r²SCAN+rVV10", "program": "dft", "known_error": "On molecular and organic crystals with hydrogen in our tests, none with a Hubbard U, it put 14 formation energies 0.1 eV per atom below their measured enthalpies, and made volumes 5% too small, on average. Its competing phases and elements may have used any of our builds. Put on one zero, their energies agreed within 0.13 meV per atom in nine of ten, but about one magnetic run in fifty ended in another state."}, "notes": ["The hull is built from a list of measured and predicted phases of these elements, in the same method. Most of those were relaxed by a learned potential and then loosely by DFT, which in a few left the potential's cell as it was.", "The formation energy leaves out zero-point energy, which matters with so much hydrogen.", "The cohesive energy is relative to free atoms, and not to free molecules.", "An organic compound can lie far above the hull and still keep, since its bonds change only over high barriers.", "The groups are judged by their atoms' distances, and leave out bonds to metals.", "A label such as C1 counts that element's sites, in the structure's order.", "The formation energy is relative to graphite, H₂ molecules, O₂ molecules and F₂ molecules.", "Our list of phases has no other structure of this formula, so none was compared.", "In a crystal of molecules, the gap in r²SCAN+rVV10 was typically 35 to 45% narrower than by G₀W₀ in our tests."], "values": {"formation_energy_eV_per_atom": -0.418, "energy_above_hull_meV_per_atom": 194, "cohesive_energy_eV_per_atom": 4.9, "band_gap_eV": 4.0, "gap_is_direct": true, "least_direct_gap_eV": 4.0, "density_g_per_cm3": 1.56, "volume_Å3_per_atom": 8.88, "magnetic_order": "none", "covalent_groups_of_non_metals_per_formula_unit": {"C13H13F3O2": 1}, "dimensions_of_bonding": 0, "is_polar": false, "nearest_neighbours_Å": {"H–O": 0.99, "C–H": 1.08, "C–O": 1.22, "C–F": 1.34, "C–C": 1.39}, "neighbours": {"C1, C2, C4, C9 and C11": "1 H at 1.08 to 1.09 Å and 2 C at 1.39 to 1.40 Å (C–C–C 120 to 121°)", "C3, C7 and C10": "2 H at 1.09 to 1.10 Å (107 to 109° apart) and 2 C at 1.50 to 1.54 Å (C–C–C 109 to 111°)", "C5": "1 O at 1.22 Å and 2 C at 1.50 and 1.51 Å", "C6": "3 C (1 at 1.39, 1 at 1.40 and 1 at 1.51 Å)", "C8": "1 H at 1.09 Å and 3 C (1 at 1.51, 1 at 1.53 and 1 at 1.54 Å)", "C12": "3 F (1 at 1.34 and 2 at 1.35 Å) and 1 C at 1.53 Å", "C13": "1 O at 1.41 Å and 3 C (2 at 1.53 and 1 at 1.54 Å)", "H1, H2, H3, H4, H5, H6, H7, H9, H10, H11, H12 and H13": "1 C at 1.08 to 1.10 Å", "H8": "1 O at 0.99 Å, facing 1 O at 1.68 Å (O–H···O 174°)", "O1": "1 C at 1.22 Å", "O2": "1 H at 0.99 Å and 1 C at 1.41 Å", "F1, F2 and F3": "1 C at 1.34 to 1.35 Å"}, "lowest_mixture_of_other_formulas": [{"formula": "C", "share_of_atoms": 0.371}, {"formula": "CH4", "space_group": "I-43m", "share_of_atoms": 0.242, "formation_energy_eV_per_atom": -0.258, "structure_is_from": "the Materials Project"}, {"formula": "(H3O)(HF)F", "space_group": "P2_1/c", "share_of_atoms": 0.226, "formation_energy_eV_per_atom": -1.46, "structure_is_from": "the Materials Project"}, {"formula": "(H3O)F", "space_group": "Pnma", "share_of_atoms": 0.161, "formation_energy_eV_per_atom": -1.363, "structure_is_from": "the Materials Project"}], "energy_above_that_mixture_meV_per_atom": 194}, "structure": {"cell": {"a": 5.453, "b": 10.706, "c": 10.734, "alpha": 62.63, "beta": 89, "gamma": 82.02}, "sites": [["C", "2i", 0.0009, 0.196, 0.3288], ["C", "2i", 0.0439, 0.6582, 0.7174], ["C", "2i", 0.111, 0.3359, 0.9087], ["C", "2i", 0.1714, 0.8709, 0.703], ["C", "2i", 0.1768, 0.1833, 0.94], ["C", "2i", 0.262, 0.5769, 0.795], ["C", "2i", 0.262, 0.1565, 0.8189], ["C", "2i", 0.3238, 0.4204, 0.8371], ["C", "2i", 0.3887, 0.791, 0.7811], ["C", "2i", 0.3983, 0.3984, 0.7095], ["C", "2i", 0.4331, 0.6452, 0.8262], ["C", "2i", 0.444, 0.7763, 0.3771], ["C", "2i", 0.4761, 0.2408, 0.7526], ["H", "2i", 0.0544, 0.6212, 0.163], ["H", "2i", 0.0918, 0.3917, 0.3096], ["H", "2i", 0.0635, 0.3411, 1.0056], ["H", "2i", 0.1346, 0.9845, 0.6675], ["H", "2i", 0.1055, 0.1932, 0.7421], ["H", "2i", 0.1709, 0.1346, 0.3895], ["H", "2i", 0.2435, 0.4414, 0.6309], ["H", "2i", 0.2724, 0.9125, 0.1131], ["H", "2i", 0.3192, 0.0427, 0.8559], ["H", "2i", 0.3955, 0.4168, 0.1145], ["H", "2i", 0.4843, 0.3771, 0.9119], ["H", "2i", 0.5252, 0.8416, 0.8064], ["H", "2i", 0.4475, 0.5439, 0.3392], ["O", "2i", 0.1684, 0.0862, 0.0582], ["O", "2i", 0.3181, 0.8084, 0.1512], ["F", "2i", 0.2492, 0.7081, 0.4332], ["F", "2i", 0.3723, 0.277, 0.5217], ["F", "2i", 0.3751, 0.9131, 0.3461]], "relaxed_in": "r²SCAN+rVV10", "before_relaxation": {"source": "a measured one from the Crystallography Open Database", "space_group": "P-1", "cell": {"a": 5.638, "b": 10.936, "c": 11.297, "alpha": 62.9, "beta": 88.76, "gamma": 81.63}, "sites": [["C", "2i", 0.0062, 0.2066, 0.322], ["C", "2i", 0.0461, 0.6507, 0.7214], ["C", "2i", 0.1198, 0.3342, 0.9088], ["C", "2i", 0.1534, 0.8607, 0.7085], ["C", "2i", 0.1895, 0.1831, 0.939], ["C", "2i", 0.2553, 0.5732, 0.7947], ["C", "2i", 0.2656, 0.159, 0.8213], ["C", "2i", 0.3198, 0.4192, 0.8359], ["C", "2i", 0.3616, 0.7864, 0.7813], ["C", "2i", 0.3912, 0.3973, 0.714], ["C", "2i", 0.4133, 0.6426, 0.8237], ["C", "2i", 0.4653, 0.7725, 0.3714], ["C", "2i", 0.4695, 0.2431, 0.7541], ["H", "2i", 0.028, 0.6271, 0.1462], ["H", "2i", 0.0627, 0.3936, 0.2995], ["H", "2i", 0.0919, 0.34, 0.9913], ["H", "2i", 0.1194, 0.956, 0.6797], ["H", "2i", 0.1301, 0.1879, 0.7581], ["H", "2i", 0.1482, 0.1567, 0.3715], ["H", "2i", 0.2559, 0.4334, 0.6497], ["H", "2i", 0.3, 0.889, 0.122], ["H", "2i", 0.3206, 0.0608, 0.8509], ["H", "2i", 0.4436, 0.4069, 0.1279], ["H", "2i", 0.457, 0.387, 0.89], ["H", "2i", 0.469, 0.8311, 0.8028], ["H", "2i", 0.4782, 0.5517, 0.3279], ["O", "2i", 0.186, 0.0883, 0.0506], ["O", "2i", 0.3261, 0.8041, 0.1593], ["F", "2i", 0.2821, 0.7054, 0.4302], ["F", "2i", 0.3555, 0.2768, 0.5367], ["F", "2i", 0.3937, 0.9059, 0.3424]]}}, "measured": ["Measured at an unlisted temperature: a = 5.638 Å, b = 10.936 Å, c = 11.297 Å, α = 62.90°, β = 88.76° and γ = 81.63° (Wang et al., Organic letters, 2007; COD 1505344). The relaxed volume is 10.2% smaller. In the measured cell, the relaxed fractional coordinates put every atom but H within 0.20 Å of its measured place, and every H within 0.37 Å. A measured place of H is often rough, above all where it was found with X-rays, which hardly see H and put it too near the atom that it is bonded to."], "notes_on_the_results": {"notes": ["DFT reaches this structure both by itself and after a learned potential has taken the relaxation's first steps. No distortion of lower symmetry was looked for, except any that an order of spins or orbitals brings, so the crystal may be unstable against one.", "Its volume ends 10% smaller than in the measured structure from which it began. The calculation leaves out thermal and zero-point expansion.", "The strongest bonds, judged by their lengths, form separate C₁₃H₁₃O₂F₃ groups, and the shortest contact between those is H–O at 1.68 Å. Between atoms other than H it is O–O at 2.67 Å.", "No moments survive from a start with parallel spins.", "The band gap is direct, at the zone-boundary point k = (0, 0.5, 0.5). Here k is in the reciprocal axes of the conventional cell."]}, "run_times": {"relaxation_and_ground_state": ["The learned potential PET-MAD, first guess at the structure, which DFT may not use (62 atoms): 44 s on 4 vCPUs (AMD EPYC).", "r²SCAN+rVV10 single point, 2 runs (62 atoms, 16 k-points, spin-polarised): 14 to 16 s each on 16 vCPUs (AMD EPYC).", "r²SCAN+rVV10 relaxation, 4 runs (62 atoms): from 17 s (12 k-points, 7 steps) to 47 s (16 k-points, 15 steps) on 16 vCPUs (AMD EPYC), summing to 1.9 min.", "r²SCAN+rVV10 single point with band energies, 2 runs (62 atoms, 16 k-points): 8 s (bands at 8 k-points) and 23 s (bands at 81 k-points) on 16 vCPUs (AMD EPYC).", "Together these used 50 vCPU-minutes."]}}